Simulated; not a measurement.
{"formula": "ScVO4", "space_group": "I4_1/amd", "property": "point defect", "of": {"defect": "Mo on V's site"}, "method": {"name": "DD-RSH-CAM supercell at one k-point, with the atoms relaxed from where r²SCAN left them after a search in PBEsol, and corrected for its size, with r²SCAN's changes of energy in a larger supercell of 192 atoms", "program": "VASP 6.6.1, with our DFT code for the band gap and the permittivities, and pydefect 0.10.1 for the correction", "known_error": "Seventeen donors' levels were 0.19 eV from measured ones on average, but the six deeper than 0.1 eV were 0.4 off and the worst 1.7; those tests had no larger supercell and no relaxation in the hybrid."}, "notes": ["Charges from +1 to −1 were calculated, in a supercell of 72 atoms whose images lie 9.6 Å apart. There, at one mean-value k-point, away from Γ, VASP relaxed seven defect structures with PBEsol, and then, with r²SCAN, the best at each charge that the defect held. A relaxation stops, often at its first step in the second functional, once it is predicted to gain under 4 meV more in the first or 8 meV in the second, and that gain is counted. One that runs out of steps may have up to 50 meV left. The size correction (after Kumagai and Oba) uses a static permittivity of 13 to 28 by axis.", "Only the nearest neighbours are listed, so longer bonds may be left out.", "The remaining notes are on the crystal's structure and ground state.", "In our tests on thirteen oxides of pentavalent V, the gap in r²SCAN was from 13% narrower than the measured one to 30% wider, and more often wider."], "structure": {"origin_choice": 2, "cell": {"a": 6.781, "c": 6.116}, "sites": [["Sc", "4a", 0, 0.75, 0.125], ["V", "4b", 0, 0.25, 0.375], ["O", "16h", 0, 0.0571, 0.197]], "relaxed_in": "r²SCAN", "starting_structure": "a measured one from the Crystallography Open Database"}, "values": {"host_band_gap_eV": 5.64, "stable_charges": [1, 0], "further_charges_may_be_stable": true, "transition_levels": [{"charges": "+1/0", "above_valence_band_eV": 4.49, "below_conduction_band_eV": 1.15}], "capture_of_a_carrier": {"charge_before": 0, "captures": "hole", "zero_phonon_line_eV": 4.49, "relaxation_energy_eV": 1.43, "mean_phonon_energy_meV": 87, "huang_rhys_factor": 16.4, "classical_barrier_to_nonradiative_capture_eV": 1.63, "emission_peak_if_radiative_eV": 3.05, "emission_width_at_300_K_eV": 0.86}}, "ground_state": {"method": "r²SCAN", "program": "our DFT code", "energy_above_hull_meV_per_atom": 0, "magnetic_order": "none"}, "notes_on_the_results": {"notes": ["VASP then relaxed the perfect cell and two of the defect's structures in DD-RSH-CAM, on the same lattice. The perfect cell's atoms moved by up to 0.02 Å, which gained 0.58 eV, and the defect's structures were given the same moves beforehand. The valence-band top is the perfect cell's highest level, moved by r²SCAN's step from its k-point to the true top. The gap of 5.64 eV is DD-RSH-CAM's by our DFT code on r²SCAN's structure, plus the 0.19 eV by which relaxing widened it at the cell's k-point. DD-RSH-CAM's share of exact exchange falls from 100% at short range to 21% at long range, which is the inverse of the crystal's electronic permittivity, and is half way between at 0.3 Å. Where a band edge is made of d levels whose shell isn't full, DD-RSH-CAM's gap can be far too wide: by 1 to 3 eV in the monoxides from MnO to NiO (Liu et al., 2020, J. Phys.: Condens. Matter 32, 015502). In our tests it is 0.7 eV too wide in TiO₂, whose shell is empty, and in LiCoO₂, whose cobalt has no moment, it is 6.5 eV where HSE06 gives 4.2.", "With r²SCAN, VASP also relaxed the states that are stable or nearly so in a larger supercell, of 192 atoms whose images lie 13.6 Å apart, and corrected them likewise. That changed their energies by +0.03 eV at +1 and −0.05 eV at 0. DD-RSH-CAM wasn't run in that cell, and its energies at those charges are given the same changes.", "As the Fermi level rises through the gap, the defect's charge goes from +1 to 0. (+1/0) lies 4.49 eV above the valence-band top and 1.15 eV below the conduction-band bottom. No negative state was found to be stable in the gap (but no starting structure put a second electron into the first one's distortion).", "Counting from the valence-band top, the study from r²SCAN's energies, in HSE06's gap of 4.2 eV, has (+1/0) at 3.65 eV. That puts (+1/0) 0.51 eV below HSE06's conduction-band bottom. That study's energy at a charge of 0 isn't plain r²SCAN's, whose self-interaction tends to spread a carrier. The trapped electron's energy is taken from its orbital, as calculated in the same structure without that carrier.", "At a charge of +1, it has 4 O at 1.73 Å, where V had 4 O at 1.68 Å. At a charge of 0, with one unpaired electron and 83% of the atoms' spin on one Mo, it has 4 O at 1.80 Å, where V had 4 O at 1.68 Å.", "The defect's own relaxation in DD-RSH-CAM gained 0.00 eV at +1 and 0.01 eV at 0. With self-interaction taken out, the study in r²SCAN traps an electron 0.51 eV from the conduction-band bottom, at a charge of 0. Methods can differ by half an eV or more on such a carrier, even on one structure.", "At a charge of 0 the defect can capture a hole from the valence-band top, which frees 4.49 eV. The atoms then move, by 2.1 amu^½ Å in mass-weighted distance, and give 1.43 eV to phonons, so the emission peaks at 3.05 eV. Of that relaxation, 0.38 eV is the correction for the cell's size, mostly for the ions' polarisation beyond it. The motion and its forces are only those within the cell. By the forces that set off that motion, the phonons' mean energy is 87 meV, and so the Huang–Rhys factor is 16. That makes the band 0.83 eV wide at half its height in the cold, and 0.86 eV at 300 K. The two states' parabolas cross 1.6 eV up, which is the classical barrier to capture without light. Any error in DD-RSH-CAM's gap passes into these energies. Stiff modes rule the phonons' mean energy, so the Huang–Rhys factor is a lower bound. This hybrid's light wasn't checked against measurement.", "Where Mo has a partly filled d or f shell, its levels are less sure, since its starting structures and spins are r²SCAN's, and a hybrid too can misplace such a shell. At a charge of −1 the extra electrons spread widely from each of the search's usual starting structures that settled in PBEsol, whose conduction band lies too low. So three distorted starting structures were relaxed again at a k-point where that band lies 0.33 eV higher. None gave a settled structure with those electrons localised in the gap. A DX centre isn't ruled out."]}, "run_times": {"this_property": ["Our DFT code, r²SCAN DFPT permittivity and Born charges with their ground state (12 atoms, 4×4×4 k-mesh, further k-points of its own for the field's response): 9 s on 4 vCPUs (Intel Xeon 6975P-C).", "Our DFT code, RPA@r²SCAN dielectric matrix at one q-point with its ground state (12 atoms, 4 k-points, 1,262 empty bands, 150 eV screening cutoff): 22 s on 16 vCPUs (AMD EPYC).", "Our DFT code, DD-RSH-CAM single point (12 atoms, 32 k-points): 17 s on 16 vCPUs (AMD EPYC).", "Our DFT code, r²SCAN single point (12 atoms, 4×4×4 k-mesh): 4 s on 4 vCPUs (Intel Xeon).", "Our DFT code, HSE06 single point (12 atoms, 32 k-points): 7 s on 16 vCPUs (AMD EPYC).", "Our DFT code, r²SCAN single point with band energies (12 atoms, 5×5×5 k-mesh, bands at 4 k-points): 4 s on 4 vCPUs (Intel Xeon).", "Our DFT code, r²SCAN DFPT Γ-point phonons, permittivity and Born charges with their ground state (12 atoms, 4×4×4 k-mesh, further k-points of its own for the field's response): 4 s on one H100 GPU.", "pydefect, finite-size charge corrections, 17 runs: 2 to 4 s each on 4 vCPUs, summing to 44 s.", "Its runs, timed or not, include those on the perfect crystal, and the semilocal search for the defect's structures."]}}